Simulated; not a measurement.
{"formula": "MnIr", "space_group": "P4/mmm", "property": "dilute substitutional solute", "of": {"solute": "Ru"}, "method": {"name": "r²SCAN supercell, relaxed in a fixed cell and corrected for its strain", "program": "dft", "known_error": "In pure non-magnetic metals, plain r²SCAN missed 22 measured heats of solution by 0.13 eV on average and up to 0.5, 32 changes of volume by 0.6 Å³ and up to 3.8, with transition metals' the worst, and 18 bindings with a vacancy by 0.07 eV and up to 0.2, and all three heats at saturation were 0.3 to 0.7 eV too high; no compound was checked; no magnet was checked in this functional."}, "notes": ["Those differ slightly, which adds to the error of any difference between the runs, and can by itself fail a check.", "One atom of Ru took the place of one of Ir or Mn in an antiferromagnetic supercell of 64 atoms that repeats every 10.6 Å, and the atoms were relaxed in the fixed cell. Each of two unlike sites was calculated.", "No site between the atoms was calculated. Each relaxation kept its starting symmetry, so a lower form with less would have been missed. Zero-point motion and the entropy of vibrations are left out.", "The values leave out spin–orbit coupling.", "The remaining notes are on the crystal's structure and ground state.", "r²SCAN can give a metal moments that are too large, or that the real one lacks, and can choose the wrong order.", "r²SCAN's large moments on Mn made several metals' volumes over 5% too large in our tests."], "structure": {"cell": {"a": 2.739, "c": 3.613}, "sites": [["Mn", "1a", 0, 0, 0], ["Ir", "1d", 0.5, 0.5, 0.5]], "relaxed_in": "r²SCAN", "starting_structure": "a measured one from the Crystallography Open Database"}, "values": {"replaces": "Ir", "heat_of_solution_from_its_element_eV": -0.06, "chemical_potential_of_the_replaced_atom_for_that_heat_from_its_element_eV": -0.66, "heat_of_solution_at_saturation_eV": -0.06, "change_of_volume_Å3_per_solute_atom": -0.6}, "ground_state": {"method": "r²SCAN", "program": "dft", "energy_above_hull_meV_per_atom": 0, "magnetic_order": "antiferromagnetic"}, "notes_on_the_results": {"notes": ["Its heat of solution on Ir is −0.06 eV, counted from hcp Ru (space group P6_3/mmc), so dissolving it gives off heat. That is for the growth of the host that favours the solute most, with a chemical potential, counted from the element at 0 K, of −0.66 eV for Ir, in equilibrium with solid Mn₂Ir from Alexandria. It would be 0.26 eV on Mn, in the growth that favours each. None of the compounds of Ru that were calculated would form first in that growth, so the heat at saturation is the same. With little or no cost even then, it may dissolve far beyond the dilute limit, or form a compound that isn't listed.", "Relaxing moves the nearest atoms: 8 Mn by under 0.01 Å on average; 4 Ir by 0.01 Å inwards on average. By the cell's stress and the host's bulk modulus, each atom of Ru would shrink the crystal by 0.6 Å³, or 4% of a mean atom's volume. The Ru has next to no moment."]}, "run_times": {"this_property": ["Choice of a supercell: 3 s on 16 vCPUs (Intel Xeon).", "r²SCAN single point, 3 runs (4 atoms, 3,072 k-points, spin-polarised): 15 to 18 s each on 4 vCPUs (AMD EPYC), summing to 50 s.", "r²SCAN single point, 5 runs (64 atoms, spin-polarised): from 40 s (16 k-points) to 4.4 min (192 k-points) on 16 vCPUs (AMD EPYC), summing to 10 min.", "r²SCAN relaxation in a fixed cell, 4 runs (64 atoms, 16 k-points, spin-polarised, 4 steps): 42 to 70 s each on 16 vCPUs (AMD EPYC), summing to 3.9 min.", "r²SCAN single point (64 atoms, 16 k-points, spin-polarised): 83 s on 16 vCPUs (AMD EPYC).", "Together these used 4.1 vCPU-hours.", "Its runs, timed or not, include those on the perfect crystal, but not any shared ones behind its elements' energies and its competing phases."]}}